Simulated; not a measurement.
{"formula": "BaAgInSn2", "space_group": "I4mm", "property": "Bader charges", "method": {"name": "r²SCAN, with Bader's analysis of the density", "program": "our DFT code", "known_error": "In our tests on over 100 crystals, our DFT code's and VASP's mean charges of an element differed by 0.01 e in the median, and by about 0.3 e at most, in perchlorates, where our DFT code's match a calculation with all the electrons."}, "notes": ["A Bader charge is not an oxidation state: in a salt it's usually smaller, and in an alloy it also counts how the atoms share the space.", "Our own script averages the atoms' charges, and gives any maximum of the density on a bond between two like atoms of a non-metal or metalloid to those atoms.", "Electrons between the atoms, as in an electride, count as an atom's unless the density has a maximum there.", "The values leave out spin–orbit coupling."], "values": {"mean_charges_e": {"Ba": 1.28, "Ag": -0.55, "In": -0.16, "Sn": -0.29}, "mean_basin_volumes_Å3": {"Ba": 29.1, "Ag": 25.3, "In": 28.2, "Sn": 30.5}}, "structure": {"cell": {"a": 4.949, "c": 11.728}, "sites": [["Ba", "2a", 0, 0, 0], ["Ag", "2a", 0, 0, 0.3735], ["In", "2a", 0, 0, 0.6064], ["Sn", "4b", 0, 0.5, 0.2547]], "relaxed_in": "r²SCAN", "starting_structure": "a calculated one from the Open Quantum Materials Database"}, "ground_state": {"method": "r²SCAN", "program": "our DFT code", "energy_above_hull_meV_per_atom": 6, "magnetic_order": "none"}, "run_times": {"this_property": ["Our DFT code, r²SCAN single point with Bader charges (5 atoms, 600 k-points): 18 s on 4 vCPUs (AMD EPYC)."]}}